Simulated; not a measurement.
{"formula": "Ag3AsSe4", "space_group": "Pmn2_1", "property": "point defect", "of": {"defect": "As vacancy"}, "method": {"name": "r²SCAN+rVV10 supercell at one k-point, searched from several starting structures in PBEsol, corrected for its size, and set against HSE06's band edges", "program": "VASP 6.6.1, with our DFT code for the band edges and the permittivity, and pydefect 0.10.1 for the correction"}, "notes": ["The remaining notes are on the crystal's structure and ground state.", "r²SCAN+rVV10 puts Cu's and Ag's filled d levels too high, so such a compound's gap is typically 0.6 to 1.1 eV too narrow, and can close."], "caution": "Some of these results are doubtful; see the notes after them.", "structure": {"cell": {"a": 7.97, "b": 7.409, "c": 6.664}, "sites": [["Ag", "2a", 0, 0.1627, 0], ["Ag", "4b", 0.2001, 0.2792, 0.3701], ["As", "2a", 0, 0.7996, 0.3993], ["Se", "2a", 0, 0.0755, 0.5756], ["Se", "2a", 0, 0.8132, 0.0466], ["Se", "4b", 0.2354, 0.6292, 0.4978]], "relaxed_in": "r²SCAN+rVV10", "starting_structure": "a guess, made by putting other elements into another crystal's structure, and relaxing or resizing it with learned potentials"}, "values": {"stable_charges": null, "transition_levels": null, "formation_energy_with_fermi_level_at_valence_band_top_eV": null, "formation_energy_with_fermi_level_in_mid_gap_eV": null}, "ground_state": {"method": "r²SCAN+rVV10", "program": "our DFT code", "energy_above_hull_meV_per_atom": 39, "magnetic_order": "none"}, "notes_on_the_results": {"notes": ["Charges from +1 to −5 were calculated, in a supercell of 48 atoms whose images lie 10.0 Å apart. There, at one mean-value k-point, away from Γ, VASP relaxed 23 defect structures with PBEsol, and then, with r²SCAN+rVV10, the best at each charge that the defect held. A relaxation stops, often at its first step in the second functional, once it is predicted to gain under 4 meV more in the first or 8 meV in the second, and that gain is counted. One that runs out of steps may have up to 50 meV left. The size correction (after Kumagai and Oba) uses a static permittivity of 11.7 to 12.9 by axis, from our DFT code's perturbation theory with r²SCAN. That functional gives this crystal a direct gap of only 0.43 eV, so the permittivity is a rough one, from a coarse k-mesh that avoids the points of high symmetry.", "The band edges are HSE06's, by our DFT code, 0.9 eV apart. Aligned by the mean electrostatic potential, HSE06's valence-band top lies 0.37 eV below r²SCAN+rVV10's, and its conduction-band bottom 0.25 eV above r²SCAN+rVV10's, whose gap is 0.31 eV with the supercell's settings. Unless it is said below, a deep level stays put while those edges move, so its depth changes by that edge's shift.", "The defect's levels aren't settled, since at a charge of 0, −1, −3 and −5 the whole cell rearranged. Started from the same rearrangement, the perfect supercell gains nothing that matters in PBEsol, so the rearrangement is the defect's own, and reaches too far for this cell.", "The study goes on without counting those runs of the defect, so none of the numbers below is settled. That leaves no calculated state at a charge of 0, −1, −3 and −5, though one there may be stable. It may lie far lower, so any formation energy below may be far too high, and any charge beyond those that were calculated is a guess. As the Fermi level rises through the gap, the defect's charge goes from +1 to 0. (+1/0) isn't settled: at a charge of 0, a state that holds its electron may be missing. It isn't known whether the defect can turn negative.", "At a charge of +1, one Se atom nearby moves 2.2 Å, into the empty site, and then has 3 Se at 2.36 to 2.46 Å.", "Formation energy, not settled: 1.13 eV with the Fermi level in mid-gap (0.66 eV at the valence-band top and 1.57 eV or less at the conduction-band bottom), under the conditions of growth that favour the defect most, with a chemical potential, counted from the element at 0 K, of −0.30 eV for As, in equilibrium with solid AgSe₂ (structure by analogy) and solid AgAsSe₂ (structure by analogy). These energies put the crystal 39 meV per atom above its competing phases of other formulas, so it is taken as level with them, which narrows the chemical potentials' range or fixes them.", "At a charge of +1, 0, −1, −3 and −5 at least one starting structure didn't settle, or rearranged the whole cell, and is left out. At a charge of −3 or above, the vacancy's holes can bond the anions around it in many ways. So further starting structures brought those anions together, or moved one towards the empty site. The most promising new structures, if any, were also relaxed in r²SCAN+rVV10, and count where it finds them clearly lower. A still lower one isn't ruled out.", "These further numbers aren't settled. States at a charge of 0, −1, −3 and −5 aren't counted, since the whole cell rearranged. If they are counted, then by r²SCAN+rVV10's own states, at +1, 0, −1, −3 and −5, (+1/−1) lies 0.31 eV below the conduction-band bottom, the metastable (+1/0) lies 0.10 eV below the conduction-band bottom, (−1/−5) lies 0.04 eV below the conduction-band bottom, the uncounted state at a charge of 0 misses being stable by 0.20 eV and the uncounted state at a charge of −3 misses being stable by 0.64 eV.", "At a charge of +1 it has in effect become Se on As's site beside a vacancy of Se. No barrier to that change was calculated, so a plain vacancy may persist, with other levels. Only the nearest neighbours are listed, so longer bonds may be left out.", "The remaining notes are on the crystal's structure and ground state.", "An estimate puts this formula's other structure higher. It rests on a stored DFT result in our DFT code's r²SCAN, shifted by a fit to the scale of our DFT code's r²SCAN+rVV10. Only the shift depends on a structure that a learned potential relaxed."], "on_the_method": {"known_error": "This sort of defect wasn't checked systematically, but donors' levels deeper than 0.1 eV were 0.4 eV from measured ones on average, and anion vacancies' 0.6 eV; formation energies were 0.5 eV off for Schottky and Frenkel pairs, nearly all in halides, and a like calculation of neutral oxygen vacancies was 0.8 eV off."}}, "run_times": {"this_property": ["Our DFT code, r²SCAN single point, 2 runs (16 atoms): 28 s (36 k-points) and 65 s (120 k-points) on 4 vCPUs (AMD EPYC).", "Our DFT code, r²SCAN single point with band energies (16 atoms, 72 k-points, bands at 94 k-points): 37 s on 16 vCPUs (AMD EPYC).", "Our DFT code, r²SCAN single point with band energies (16 atoms, 72 k-points, bands at 11 k-points): 51 s on 4 vCPUs (AMD EPYC).", "Our DFT code, HSE06 single point with band energies (16 atoms, 54 k-points, bands at 2 k-points): 5.8 min on 16 vCPUs (AMD EPYC).", "Our DFT code, HSE06 single point (16 atoms, 54 k-points): 5.5 min on 16 vCPUs (AMD EPYC).", "Our DFT code, r²SCAN single point with band energies (16 atoms, 54 k-points, bands at 4 k-points): 28 s on 4 vCPUs (AMD EPYC).", "Our DFT code, r²SCAN DFPT permittivity and Born charges with their ground state (16 atoms, 36 k-points): 11 min on 16 vCPUs (AMD EPYC).", "Our DFT code, r²SCAN DFPT Γ-point phonons with their ground state (16 atoms, 36 k-points): 92 min on 16 vCPUs (AMD EPYC).", "pydefect, finite-size charge corrections, 26 runs: 2 to 3 s each on 4 vCPUs (AMD EPYC), summing to 53 s.", "Its runs, timed or not, include those on the perfect crystal, and any on an element, but not those behind its hull of competing phases."]}}